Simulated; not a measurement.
{"formula": "ScPd2Sb", "space_group": "Fm-3m", "property": "band gap", "method": {"name": "HSE06, without phonons or spin–orbit coupling, but for the values that name the coupling", "program": "dft", "known_error": "In our tests HSE06 closed several narrow gaps, of up to 0.3 eV, and an optical one of 0.75 eV. A zero can also be false where the real crystal has a lower symmetry."}, "values": {"band_gap_eV": 0.0, "band_gap_with_spin_orbit_eV": 0.0}, "structure": {"cell": {"a": 6.567}, "sites": [["Sc", "4a", 0, 0, 0], ["Pd", "8c", 0.25, 0.25, 0.25], ["Sb", "4b", 0.5, 0.5, 0.5]], "relaxed_in": "r²SCAN", "starting_structure": "a calculated one from the Alexandria database"}, "ground_state": {"method": "r²SCAN", "program": "dft", "energy_above_hull_meV_per_atom": 105, "band_gap_eV": 0.0, "band_gap_with_spin_orbit_eV": 0.0, "magnetic_order": "none"}, "notes_on_the_results": {"notes": ["When HSE06 is made self-consistent with spin–orbit coupling, there is still no gap."]}, "run_times": {"this_property": ["HSE06 single point with band energies (4 atoms, 6×6×6 k-mesh, bands at 2 k-points): 9 s on 16 vCPUs (Intel Xeon).", "r²SCAN+SOC single point with band energies (4 atoms, 7×7×7 k-mesh, with a search for the band edges over many further k-points): 16 s on 4 vCPUs (Intel Xeon).", "HSE06+SOC single point with band energies (4 atoms, 6×6×6 k-mesh, bands at 3 k-points): 60 s on 16 vCPUs (Intel Xeon).", "Together these used 19 vCPU-minutes."]}}